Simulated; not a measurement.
{"formula": "NaYb2F7", "space_group": "Cmm2", "property": "orbital make-up of the electronic states", "method": {"name": "r²SCAN, with Löwdin's projections of the states", "program": "our DFT code", "known_error": "In our tests on 61 crystals, our DFT code and VASP agreed within 0.05 eV on a centre and 1 point on a share nine times in ten, but another choice of orbitals often changes a share by 10 to 60% of itself, and typically moves a centre by 0.1 eV, or by 0.3 for an early metal's d and 0.7 for a metal's p."}, "notes": ["Our DFT code projects the states on free atoms' orbitals, made orthogonal by Löwdin's method, and our own script averages over energy, so counts and shares are approximate.", "A shell's centre is the mean energy of the middle 80% of its filled states, over all its element's atoms, and its marks are the means around their 10% and 90% points. Its count includes its share of the bonds, so a formally empty shell has one too.", "What a shell has below the lowest energy that is counted, as in the 2s bands of N, O and F, is left out, so its count can be short.", "Energies are from the valence-band top, and states are counted down to −12 eV. A shell may have gaps between its marks, so its centre is a mean and needn't be a level. Weight in a distant band can pull a mark far out, and the centre too.", "The shares of the highest filled and the lowest empty state are means over any states that are degenerate with them. Those within 0.3 eV can differ, since a flatter band nearby can outweigh that state.", "The rest of the states lies in shells that aren't named, such as most elements' outer s, or in no orbital, as between the atoms. Most metals' empty p shells aren't projected on, so their neighbours' counts and shares take in part of that weight.", "The d shell of Yb is wide enough to take in part of the neighbours' states, so its weight in the filled states can be too high.", "These states are calculated without spin–orbit coupling, which would split Yb 4f.", "The remaining notes are on the crystal's structure and ground state.", "r²SCAN binds trivalent Yb too weakly, by about 0.6 eV for each Yb atom beyond its usual error, and divalent YbCl₂ by 0.4, in our tests against measurement. It also puts Yb's filled 4f levels too high, which narrows the gap of a compound of divalent Yb or closes it.", "Beside the open 4f shell of trivalent Ce, Eu or Yb, the gap in r²SCAN usually opens at the 4f levels, and was 4 to 8 times too narrow in our tests on five oxides.", "With spin–orbit coupling a gap in r²SCAN is usually too narrow, so it needn't be nearer the real one than the gap without.", "r²SCAN can choose the wrong magnetic order, or give one to a crystal that really has none."], "caution": "The crystal's structure or ground state is in some doubt; see the notes after the results.", "structure": {"cell": {"a": 6.909, "b": 11.42, "c": 4.286}, "sites": [["Na", "2a", 0, 0, 0], ["Yb", "4e", 0, 0.3099, 0.1109], ["F", "2b", 0, 0.5, 0.1041], ["F", "4e", 0, 0.3031, 0.6103], ["F", "8f", 0.1879, 0.1487, 0.1054]], "relaxed_in": "r²SCAN", "starting_structure": "a guess, made by putting other elements into another crystal's structure, and relaxing or resizing it with learned potentials"}, "values": {"filled_shells": {"Yb 5d": {"electrons_per_atom": 0.9, "centre_eV": -3.76, "lower_mark_eV": -4.5, "upper_mark_eV": -2.8}, "Yb 4f": {"electrons_per_atom": 13.0, "centre_eV": -1.2, "lower_mark_eV": -2.5, "upper_mark_eV": -0.2}, "F 2p": {"electrons_per_atom": 5.6, "centre_eV": -3.11, "lower_mark_eV": -4.3, "upper_mark_eV": -2.0}}, "shares_within_0.3_eV_of_the_valence_band_top_percent": {"Yb 4f": 96, "F 2p": 4}, "shares_within_0.3_eV_of_the_conduction_band_bottom_percent": {"Yb 4f": 96, "F 2p": 3, "the rest": 1}, "shares_of_the_highest_filled_state_percent": {"Yb 4f": 89, "F 2p": 10, "the rest": 1}, "shares_of_the_lowest_empty_state_percent": {"Yb 4f": 98, "F 2p": 2}}, "ground_state": {"method": "r²SCAN", "program": "our DFT code", "energy_above_hull_meV_per_atom": 57, "magnetic_order": "antiferromagnetic", "kind_of_order_is_decided_in_this_method": false}, "notes_on_the_results": {"notes": ["The remaining notes are on the crystal's structure and ground state.", "The magnetic order is undecided, since the states that were compared may fill their orbitals differently."]}, "run_times": {"this_property": ["Our DFT code, r²SCAN single point with density of states (20 atoms, 72 k-points, 585-point k-mesh for the density of states, spin-polarised): 93 s on 16 vCPUs (AMD EPYC)."]}}